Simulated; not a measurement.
{"formula": "RbCON4H", "space_group": "P-1", "property": "band gap under pressure", "method": {"name": "r²SCAN, from cells of slightly less and more volume with the shape and atoms relaxed, at 0 K", "program": "dft", "known_error": "In our tests of r²SCAN on nine mostly stiff crystals without moments, the gap's dE/d ln V was on average 1.0 eV from the measured one and its dE/dP 7 meV per GPa, though a soft crystal's error per GPa can be many times that."}, "notes": ["The remaining notes are on the crystal's structure and ground state.", "The gap in r²SCAN is typically 20 to 30% too narrow, by our tests."], "caution": "Some of these results are doubtful; see the notes after them.", "structure": {"cell": {"a": 4.915, "b": 7.229, "c": 7.417, "alpha": 64.48, "beta": 72.08, "gamma": 89.65}, "sites": [["Rb", "2i", 0.1151, 0.4226, 0.2714], ["C", "2i", 0.3817, 0.9154, 0.7825], ["O", "2i", 0.3362, 0.7252, 0.8359], ["N", "2i", 0.1853, 0.0505, 0.7544], ["N", "2i", 0.3093, 0.2421, 0.6971], ["N", "2i", 0.37, 0.9677, 0.2603], ["N", "2i", 0.4257, 0.7722, 0.3104], ["H", "2i", -0.0289, 0.0243, 0.7644]], "relaxed_in": "r²SCAN", "starting_structure": "a measured one from the Crystallography Open Database"}, "values": {"gap_slope_with_pressure_meV_per_GPa": -79.4, "gap_slope_with_log_volume_eV": 1.0, "least_direct_gap_slope_with_log_volume_eV": 0.94, "hydrostatic_bulk_modulus_GPa": 12.5}, "ground_state": {"method": "r²SCAN", "program": "dft", "energy_above_hull_meV_per_atom": 208, "band_gap_eV": 4.16, "magnetic_order": "none"}, "notes_on_the_results": {"notes": ["With 2% less and more volume (steps of 0.02 in ln V), and the shape and atoms relaxed, the pressure changes by +0.27 and −0.23 GPa, which is a bulk modulus of 12.5 GPa. Each 1% of volume changes a by 0.03%, b by 0.14% and c by 0.80%, and the angles too.", "The r²SCAN gap changes by −19 meV when squeezed and by +21 meV when stretched, so dE/d ln V is 1.00 eV and dE/dP is −79.4 meV per GPa.", "The least direct gap changes by −18 meV when squeezed and by +20 meV when stretched, so its dE/d ln V is 0.94 eV and its dE/dP is −74.8 meV per GPa.", "A slope of under 1 eV in the volume is within the method's error, so even its sign is unsure."]}, "run_times": {"this_property": ["r²SCAN relaxation in a fixed cell, 11 runs (16 atoms, 180 k-points): from 21 s to 50 s (both of those: 5 steps) on 16 vCPUs, summing to 5.6 min.", "r²SCAN single point with band energies, 3 runs (16 atoms, 45 k-points): from 7 s to 8 s (both of those: bands at 67 k-points) on 16 vCPUs (AMD EPYC), summing to 22 s.", "Together these used 96 vCPU-minutes."]}}